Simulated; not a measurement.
{"step": "Mo(NH2)(HI)I* → Mo(NH2)I* + HI*", "face": "β-Mo₂N(001)", "about": "Part of a network of reactions for the thermal atomic layer deposition of Mo2N on itself. The slab was cut from the crystal at rev-vdW-DF2's lattice (a = 4.244, c = 7.987 Å), and is 10.3 Å thick, with its lowest 67% of atoms held and Mo and N outermost. In rev-vdW-DF2 it had the lowest surface energy of 12 endings with the film's own formula, of 8 low-index faces that aren't polar, each in its smallest cell. In rev-vdW-DF2's tests of this slab with Cl, CO and an adatom, a finer k-mesh than the energies' moved an energy of adsorption by up to 0.03 eV (1.3%), a wider cell (where the site was the same) by 0.01 eV (0.4%), and more held layers by 0.01 eV (0.6%), where the percentages are of those energies' mean size. In rev-vdW-DF2 3.5% of the bulk crystal's phonon modes are imaginary, down to 125i cm⁻¹, so it may distort, though this slab didn't. By that functional's static energies this ending would take up more N wherever the film is stable, so a lone fragment here binds to a face that would probably be partly covered. Vibrations are taken on a rigid slab, so by the reduced mass the stretch of a bond to one of its N, other than H's, can be a quarter or more too low. The film is taken to be this form of the crystal, though it may grow in another, or be amorphous.", "method": "Plane-wave PAW DFT in our DFT code. rev-vdW-DF2 made the structures and vibrations, from starts that learned potentials proposed, and r²SCAN+rVV10, optB88-vdW and RPBE are single points on those structures. optB88-vdW is close kin to rev-vdW-DF2, so their agreement shows little, and RPBE has no dispersion, so it binds large fragments too weakly. A star marks what is adsorbed. Each fragment is alone in its cell on a clean face, where a film that grows is crowded and rough. Energies are electronic, with no zero-point energy unless they say so. The slab is Mo72N36, with its lowest 72 atoms held, in a cell of 1.08 nm² by 27.5 Å, with a dipole correction. Its k-mesh is 2×2 shifted for structures and 3×3 shifted for energies, which are extrapolated from a Gaussian smearing of 0.2 eV. Each energy had a search for lower electronic states. rev-vdW-DF2's also tested for a magnet, and the other methods have spin only where it found one. Wavenumbers are with the slab held still, so by the reduced mass the stretch of a bond to one of its atoms is too low, by up to about half where that atom is much the lighter. Reactants and products are each at their lowest found, and apart, from runs that aren't among those timed here. Atoms count as bonded within 1.22 times the sum of their covalent radii plus 0.1 Å, and hollows of different stacking aren't told apart.", "search": "The learned potential PET-MAD began 18 scans and 40 guesses with the bonds half made, and refined the lowest, which it also tried at 24 other places. Another learned potential climbed from 32 copies of the lowest tops. DFT tried 2 of the lowest paths, and a lower one may exist. Moves between sites and conformers are taken to be faster than the step. One calculator jumped between all these structures, which is the likely cause of any warning on its trajectory's energy.", "known_errors": ["Against 15 barriers of small molecules on Ru, Rh, Ir and NiAl, derived from measurements (three are those of functionals that match molecular beams, one of them RPBE), the mean absolute error was 0.41 eV (46% of the mean size) in rev-vdW-DF2, 0.50 (55%) in r²SCAN+rVV10, 0.35 (39%) in optB88-vdW and 0.16 (18%) in RPBE. On average rev-vdW-DF2 put the 7 from the gas 0.56 eV (77%) too low, the 5 splittings on the surface 0.29 eV (31%) too low and the 3 recombinations 0.28 eV (22%) too high. In rev-vdW-DF2, 29 differences between them of over 0.2 eV (0.87 on average) were 58% off, and 86% had the right sign. So rev-vdW-DF2 missed our pass mark (0.2 eV and 25%, with differences under 50% off and 85% right in sign). RPBE met it. Trends between faces are barely tested. No measured case had a halogen, a precursor or a large ligand, or was on Mo or a silicide.", "In all 26 whole reactions that were checked against tabulated enthalpies (of metal halides, carbonyls and RuO₄), all four methods put the way from the gaseous precursor to the film too far uphill, by a mean 1.6 to 1.9 eV a molecule (47% to 57% of the mean size). Their spread doesn't show this error, and how it's shared among the steps is unknown.", "A random 162 steps were searched again on PET-MAD alone, about three times as hard and from another seed. In rev-vdW-DF2 its top was over 0.1 eV lower (about 14% of a typical barrier) in 24, and that much higher in 11. Only 10 of the lower ones were converged saddles that lead to the products, and those were at most 0.5 eV lower.", "As a test of the program alone, VASP made r²SCAN+rVV10 single points on the same structures for 1099 steps of smaller fragments without spin. Its barriers differed from our DFT code's by a mean 0.004 eV (0.6% of their mean size), and by at most 0.03."], "outcome": "The top is a saddle that was converged on DFT's forces, with a negative curvature along its mode. DFT relaxations from its two sides gave the structures before and after it. Those could stop at 0.05 eV/Å, so either may be a shelf and no true minimum.", "top_above_the_reactants_eV": {"r²SCAN+rVV10": 0.35, "optB88-vdW": 0.37, "RPBE": 0.39}, "reaction_energy_eV": {"rev-vdW-DF2": -0.1, "r²SCAN+rVV10": -0.05, "optB88-vdW": -0.07, "RPBE": 0.06, "range": "0.16 eV, of values near zero (0.05 eV without RPBE)", "signs": "differ, but only by RPBE's"}, "rates": {"about": "By transition-state theory, at kT/h over the highest in free energy of the top and the two sides, with no tunnelling, diffusion or count of equivalent paths. Where two fragments meet, a constant is per site, and is to be multiplied by both coverages. The adsorbate's atoms vibrate harmonically on a rigid slab, with imaginary modes and those under 50 cm⁻¹ raised to that, which understates the entropy of what is loosely bound.", "°C": [200, 300, 400], "forward": {"rev-vdW-DF2_zero_point_change_to_the_top_eV": -0.02, "rev-vdW-DF2_prefactor_over_the_top_at_300_°C_per_s": "4.2e+12", "log10_rate_constant_per_s": {"rev-vdW-DF2": [9.4, 10.0, 10.4], "r²SCAN+rVV10": [9.1, 9.7, 10.2], "optB88-vdW": [8.9, 9.6, 10.1], "RPBE": [8.6, 9.4, 9.9], "range": [0.8, 0.6, 0.5], "range_without_RPBE": [0.5, 0.4, 0.3]}}, "backward": {"rev-vdW-DF2_zero_point_change_to_the_top_eV": 0.01, "rev-vdW-DF2_prefactor_over_the_top_at_300_°C_per_s": "3.3e+12", "log10_rate_constant_per_s": {"rev-vdW-DF2": [7.9, 8.7, 9.3], "r²SCAN+rVV10": [8.2, 8.9, 9.5], "optB88-vdW": [7.8, 8.6, 9.2], "RPBE": [8.9, 9.5, 10.0], "range": [1.1, 0.9, 0.8], "range_without_RPBE": [0.4, 0.3, 0.3]}}}, "in_rev-vdW-DF2": {"apart": {"Mo(NH2)(HI)I*": "Mo to 4 Mo; I to 1 Mo; N to 1 Mo", "Mo(NH2)I*": "Mo to 4 Mo; I to 1 Mo; N to 1 Mo", "HI*": "I to 2 Mo"}, "along_the_path": {"before": {"eV_against_the_top_on_the_structures_mesh": -0.09, "parting_Mo1–I2_Å": 2.89, "bonded": "Mo to 4 Mo; I to 1 Mo; N to 1 Mo"}, "top": {"eV_against_the_top_on_the_structures_mesh": 0.0, "parting_Mo1–I2_Å": 3.38, "bonded": "Mo to 4 Mo; I to 1 Mo (×2); N to 1 Mo"}, "after": {"eV_against_the_top_on_the_structures_mesh": -0.23, "parting_Mo1–I2_Å": 4.4, "bonded": "Mo to 4 Mo; I to 1 Mo (×2); N to 1 Mo"}}, "at_the_top": {"bonds_to_the_slab_Å": {"Mo1–Mo(s)": [2.38, 2.85, 2.85, 2.85], "I2–Mo(s)": [3.36], "I4–Mo(s)": [2.84], "N5–Mo(s)": [2.15]}, "own_bonds_Å": {"Mo1–I2": 3.38, "I2–H3": 1.71, "Mo1–I4": 2.74, "Mo1–N5": 2.07, "N5–H6": 1.02, "N5–H7": 1.03}, "bader_charge_e": -0.51, "bader_charges_e": {"Mo1": 0.52, "I2": -0.03, "H3": -0.12, "I4": -0.43, "N5": -1.18, "H6": 0.36, "H7": 0.36}, "work_function_eV": {"clean": 4.15, "with_it": 3.86}, "d_band_centre_of_the_bonded_atoms_when_clean_eV": -0.3, "largest_move_of_a_slab_atom_Å": 0.22, "wavenumbers_cm-1": "34i 24 43 47 61 94 104 168 193 212 245 280 398 523 607 695 709 1470 1712 3317 3406", "structure_Å": "Mo1 0.00 0.00 1.55; I2 -2.59 1.71 2.88; H3 -3.13 1.62 4.50; I4 1.91 1.72 2.49; N5 -1.28 -1.61 1.83; H6 -0.90 -2.47 2.24; H7 -2.18 -1.39 2.26; Mo(s) 1.72 1.32 -0.31; Mo(s) -1.33 -1.70 -0.31; Mo(s) 1.57 -1.61 -0.22; Mo(s) -1.19 1.19 -0.13"}}, "doubts": ["Some of these results are doubtful; see the notes after them."], "notes_on_the_results": {"doubts": ["Mo(NH2)I* had the program's warning on its electronic state: density in vacuum."]}, "run_times": ["a search for a fragment's poses with the learned potential PET-MAD (115 atoms): 983 s on 16 vCPUs (AMD EPYC).", "a search for a step's saddles with the learned potential PET-MAD (115 atoms): 2,211 s on 16 vCPUs (AMD EPYC).", "rev-vdW-DF2 search for a saddle and its ends in our DFT code, with the learned potential PET-MAD choosing the steps, 2 runs (115 atoms): 534 to 1,711 s each on 16 vCPUs (AMD EPYC).", "rev-vdW-DF2 relaxation of a slab in our DFT code (108 atoms): 56 s on 16 vCPUs (AMD EPYC).", "rev-vdW-DF2 single point on a slab in our DFT code, with a search for lower electronic states, 3 runs (108 to 115 atoms): 31 to 1,487 s each on 16 vCPUs (AMD EPYC, Intel Xeon).", "r²SCAN+rVV10 single point on a slab in our DFT code, with a search for lower electronic states, 2 runs (108 to 115 atoms): 212 to 227 s each on 16 vCPUs (AMD EPYC).", "optB88-vdW single point on a slab in our DFT code, with a search for lower electronic states, 2 runs (108 to 115 atoms): 95 to 306 s each on 16 vCPUs (Intel Xeon).", "RPBE single point on a slab in our DFT code, with a search for lower electronic states, 2 runs (108 to 115 atoms): 80 to 122 s each on 16 vCPUs (AMD EPYC, Intel Xeon).", "searches for saddles and their ends with a learned potential, and not DFT (115 atoms): 20 s on one shared H100.", "rev-vdW-DF2 force constants of an adsorbate by finite differences in our DFT code, 2 runs (115 atoms): 351 to 1,306 s each on 16 vCPUs (AMD EPYC, Intel Xeon)."]}